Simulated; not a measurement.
{"formula": "Cs2NaAlSb2", "space_group": "Ibam", "property": "spin–orbit splittings at the band edges", "method": {"name": "r²SCAN with spin–orbit coupling", "program": "dft", "known_error": "In our tests on 11 semiconductors with no atom heavier than tellurium, r²SCAN's split-off energies were typically 5% under the measured ones (in Carrier and Wei, arXiv:cond-mat/0403409), while its gaps are usually too narrow, and its spin splittings have had only one test against measurement (Sakano et al., arXiv:1205.3005)."}, "notes": ["The bands, and so the gap, were made self-consistent with spin–orbit coupling, with no atom moved.", "The crystal has an inversion, which with time reversal keeps every level twofold, so no band's spins are split.", "Coordinates of k are in the reciprocal axes of the conventional cell.", "The remaining notes are on the crystal's structure and ground state.", "The gap in r²SCAN+rVV10 is typically 20 to 30% too narrow, by our tests.", "With spin–orbit coupling a gap in r²SCAN+rVV10 is usually too narrow, so it needn't be nearer the real one than the gap without."], "values": {"r²SCAN_gap_without_the_coupling_eV": 1.51, "r²SCAN_gap_with_the_coupling_eV": 1.4, "valence_top_at": "zone-boundary point k = (0, 1, 0)", "conduction_bottom_at": "Γ", "valence_spin_splitting_meV": 0, "valence_spin_splitting_coefficient_α_eV_Å": 0, "conduction_spin_splitting_meV": 0, "conduction_spin_splitting_coefficient_α_eV_Å": 0}, "structure": {"cell": {"a": 7.302, "b": 16.912, "c": 7.082}, "sites": [["Cs", "8j", 0.2282, 0.173, 0], ["Na", "4a", 0, 0, 0.25], ["Al", "4b", 0.5, 0, 0.25], ["Sb", "8j", 0.2047, 0.4121, 0]], "relaxed_in": "r²SCAN+rVV10", "starting_structure": "a calculated one, made by putting other elements into a structure from the Materials Project or the Crystallography Open Database and relaxing it with the learned potential PET-OMat"}, "ground_state": {"method": "r²SCAN+rVV10", "program": "dft", "energy_above_hull_meV_per_atom": 0, "magnetic_order": "none"}, "notes_on_the_results": {"notes": ["Without the coupling, neither edge is a threefold level that lies clear of the other bands, so no split-off energy is given."]}, "run_times": {"this_property": ["r²SCAN single point, 2 runs (12 atoms): 11 s (24 k-points) and 20 s (96 k-points) on 4 vCPUs (Intel Xeon).", "r²SCAN single point with band energies (12 atoms, 24 k-points, bands at 45 k-points): 16 s on 16 vCPUs (Intel Xeon).", "r²SCAN single point with band energies (12 atoms, 24 k-points, bands at 29 k-points): 23 s on 4 vCPUs (Intel Xeon).", "r²SCAN+SOC single point with band energies (12 atoms, 24 k-points, with a search for the band edges over many further k-points): 21 s on 16 vCPUs (Intel Xeon).", "Together these used 13 vCPU-minutes."]}}